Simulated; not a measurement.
{"property": "core-level binding energies and their shifts (XPS)", "surface": "bare Si(100), with buckled dimers (p(2×2))", "species": "GaEt3 (triethylgallium), after a reaction on the surface. It is split into C4H10Ga (bonded to the surface's Si) and C2H5 (bonded to the surface's Si). Within the adsorbate 1 Ga–C bond opened.", "structure_from": "r²SCAN+rVV10 in our DFT code relaxed it, after a search with a learned potential. That search was for the whole adsorbate and met this product on the way, so other products may lie lower, and the barrier to it wasn't calculated. In that functional it lies at -3.16 eV from the clean slab and the free adsorbate.", "series": ["Core levels of the products of the adsorption of compounds of Ga on bare Si(100), with buckled dimers (p(2×2)), changing the ligands", "Core levels of the products of the adsorption of GaEt3 on the bare (100) faces of group IV, changing the crystal", "Core levels of the products of the adsorption of GaEt3 on Si(100), changing how the surface is ended"], "slab": "The slab was cut from the bulk crystal, with 7 atomic layers and an H-capped back. The lowest 2 layers and their H are held. Here its cell has 56 Si, 31 H, Ga and 6 C in all, on 1.18 nm², which makes 0.85 of the added species per nm². The p(2×2) buckling stands in for the real face's closely related c(4×2).", "definition": "A binding energy is the energy that takes one electron out of that atom's core shell, with the other electrons relaxed and the nuclei held, as in the main line of an X-ray photoelectron spectrum (XPS). It counts from the clean face's vacuum level, with the substrate's own lines held where they are on the clean face, as spectra are aligned in practice. A measured spectrum counts from the sample's Fermi level, and so lies several eV lower, so it's the distances between the lines here, the substrate's included, that compare with one. A shift is this line less the other, so that a positive one is a higher binding energy. Its initial-state part is the change in the depth of the shell's Kohn–Sham level without a hole, and its final-state part is the rest, which is negative where the hole is better screened. Satellites, multiplets and vibrations are left out.", "method": "Plane-wave PAW DFT in VASP 6.6.1, in r²SCAN, HSE06 and PBEsol, all on that one structure, with a cutoff of 450 eV, real-space projectors, Gaussian smearing of 0.05 eV, a shifted 2×2 mesh, and the Coulomb kernel cut off across the vacuum. The PAW files are Si_GW, H, Ga_d and C. Each energy is the difference of two self-consistent total energies, with and without the hole (ΔSCF). The hole is spherical and has no spin, and the rest of the core is frozen. The runs have no spin. The electron leaves the slab. Our own classical correction turns the thin slab, with a hole in every cell, into a thick solid with one hole. It treats the hole as a charge in a layered dielectric (after Komsa and Pasquarello, Phys. Rev. Lett. 110, 095505, 2013), whose permittivity is the slab's own answer to a field in r²SCAN. With a hole the bands' fillings are held, with few or no empty bands, so VASP's warnings of too few bands and of their order are expected. The energy is minimised until a step gains under 3 meV, or for at most 16 steps (twice, if those still gain over 30), in PBEsol from the ground state's orbitals, and then in each other functional from the last one's. That aims at the state which grows out of the ground state, though where the hole pulls an empty level down, electrons can drift into it. HSE06 took one point of that mesh, plus r²SCAN's change from there to the whole mesh. Charges are Bader's, from critic2, and count the hole's own. They're only a rough guide to a shift, since a hole makes its atom's basin swell, and the border between two atoms of one element moves easily. So a species' gain of Bader electrons overstates what the hole draws from the slab, most of all where its atom is bonded to the surface. A bond here is a distance within about 0.4 Å of the sum of two covalent radii.", "scale": "The calculation gives only differences, so each functional is made to match one measured line of each element, which no shift depends on: Ga 2p3/2 at 1116.4 eV from the Fermi level in gallium (as given by the X-Ray Data Booklet), with HSE06 made to match r²SCAN on GaMe3 gas instead; C 1s at 290.84 eV in CH4 gas (as given by Wang and Chong, 2025); Si 2p3/2 at 107.1 eV in SiH4 gas (our estimate from the 107.3 eV that Ozaki et al., 2016 give for Si 2p, which we take for the doublet's centre). ", "known_errors": "Our lab check was on bare and ended faces of Si, Ge, diamond and SiC, small organic molecules on Si and Ge, and bare III–V faces. r²SCAN missed 31 measured shifts between two lines of one element in one sample by 0.12 eV on average, or 25% of their mean size (HSE06 by 0.12 eV and PBEsol by 0.14 eV), and by 0.6 at most, and had the right sign in 24 of the 25 of 0.2 eV or more. It missed 6 distances between lines of unlike elements by 0.17 eV on average, or 0.06% (HSE06 by 0.16 eV and PBEsol by 0.24 eV), and by 0.3 at most. In a change of those from one species or surface to another it missed by 0.23 eV, or 25% of the changes' mean size. That met our own marks. It had no case like this one, with such a species on this sort of substrate, so these values' errors may be larger. The scale of Ga is set in a metallic crystal, and carries over to other materials less well. On such scales r²SCAN's binding energies of gases were off from measurements by -0.1 to +0.1 eV for Sn, -1.2 to -0.3 eV for Ti, -1.1 to -0.3 eV for Cr, +0.3 to +0.4 eV for Fe and +0.2 to +0.9 eV for Co (at most 0.3%), and no other element was tested. A distance between such a line and another element's has that error too, and shifts between like compounds should be surer. On the molecules by which we chose the PAW files, r²SCAN's shifts differed on average from those of all-electron PySCF, whose whole core relaxes, by 0.04 eV for Ga (2%; 4 molecules; 0.29 eV in the final-state part alone), 0.05 eV for C (1%; 10 molecules; 0.03 eV in the final-state part alone) and 0.18 eV for Si (7%; 6 molecules; 0.11 eV in the final-state part alone). In tests on a few insulators and semiconductors, a line moved by 0.03 eV on average and 0.16 at most with the holes twice as far apart, at the same coverage (21 holes, in PBEsol); by 0.03 eV on average and 0.10 at most with a thicker slab (9 holes, in PBEsol); by 0.01 eV on average and 0.08 at most with a finer k-mesh (15 holes, in PBEsol); by 0.03 eV on average and 0.13 at most with a cutoff of 600 eV and exact projectors (9 holes, in r²SCAN). No shift of a surface species from a free molecule was checked against measurements, and such a one also has the error of the face's vacuum level. The lines are for this coverage, and include the field of the species in the other cells. In three PBEsol tests outside metals, a quarter of the coverage moved a line by 0.14 to 0.37 eV, or 14 to 27% of the species' change to the vacuum level. A line also depends on its structure: bonds 0.02 Å shorter moved one molecule's Hf 4f by 0.22 eV.", "substrate": {"about": "Its own lines are of a hole on one atom near the clean slab's middle, which is only 4 Å under its outermost atoms, moved by their initial-state shifts to the mean of that element's atoms there.", "binding_energy_eV": {"Si 2p3/2": {"r²SCAN": 104.24, "HSE06": 104.29, "PBEsol": 104.34}}, "standard_deviation_of_those_atoms'_levels_in_r²SCAN_eV": {"Si": 0.17}, "electronic_permittivity_in_the_slab's_middle_in_r²SCAN": 12.4, "change_of_the_vacuum_level_from_the_clean_face's_in_r²SCAN_eV": -0.62}, "lines": [{"line": "Ga 2p3/2", "atom": "Ga1", "which_is": "Ga in C4H10Ga, bonded to 2 C, and to Si of the surface", "atoms_like_it_with_itself": 1, "bond_lengths_ang": {"C": [1.97, 1.97], "surface Si": [2.43]}, "height_over_the_clean_face's_outermost_heavy_atom_ang": 1.8, "binding_energy_eV": {"r²SCAN": 1121.85, "HSE06": 1121.87, "PBEsol": 1121.7}, "shifts": [{"from": "free GaEt3's Ga bonded to 3 C", "eV": {"r²SCAN": -0.91, "HSE06": -0.89, "PBEsol": -0.97}, "initial-state_part_in_r²SCAN_eV": 1.18, "final-state_part_in_r²SCAN_eV": -2.09}], "in_r²SCAN": {"bader_charge_without_and_with_the_hole_e": [0.94, 0.88], "species'_gain_of_bader_electrons_with_the_hole": 0.67, "correction_for_the_hole's_images_already_included_eV": 2.74}}, {"line": "C 1s", "atom": "C2", "which_is": "C in C2H5, bonded to 2 H and C, and to Si of the surface", "atoms_like_it_with_itself": 1, "bond_lengths_ang": {"H": [1.1, 1.1], "C": [1.53], "surface Si": [1.89]}, "height_over_the_clean_face's_outermost_heavy_atom_ang": 1.5, "binding_energy_eV": {"r²SCAN": 289.21, "HSE06": 289.23, "PBEsol": 289.22}, "shifts": [{"from": "free GaEt3's C bonded to 2 H, C and Ga", "eV": {"r²SCAN": -0.27, "HSE06": -0.29, "PBEsol": -0.39}, "initial-state_part_in_r²SCAN_eV": 1.37, "final-state_part_in_r²SCAN_eV": -1.64}], "in_r²SCAN": {"bader_charge_without_and_with_the_hole_e": [-0.6, -1.35], "species'_gain_of_bader_electrons_with_the_hole": 0.24, "correction_for_the_hole's_images_already_included_eV": 2.72}}, {"line": "C 1s", "atom": "C3", "which_is": "C in C4H10Ga, bonded to 2 H, C and Ga", "atoms_like_it_with_itself": 2, "bond_lengths_ang": {"H": [1.09, 1.1], "C": [1.53], "Ga": [1.97]}, "height_over_the_clean_face's_outermost_heavy_atom_ang": 3.0, "binding_energy_eV": {"r²SCAN": 288.73, "HSE06": 288.74, "PBEsol": 288.81}, "shifts": [{"from": "free GaEt3's C bonded to 2 H, C and Ga", "eV": {"r²SCAN": -0.75, "HSE06": -0.78, "PBEsol": -0.8}, "initial-state_part_in_r²SCAN_eV": 0.79, "final-state_part_in_r²SCAN_eV": -1.54}], "in_r²SCAN": {"bader_charge_without_and_with_the_hole_e": [-0.34, -1.16], "species'_gain_of_bader_electrons_with_the_hole": 0.34, "correction_for_the_hole's_images_already_included_eV": 3.02}}, {"line": "C 1s", "atom": "C4", "which_is": "C in C2H5, bonded to 3 H and C", "atoms_like_it_with_itself": 1, "bond_lengths_ang": {"H": [1.09, 1.09, 1.09], "C": [1.53]}, "height_over_the_clean_face's_outermost_heavy_atom_ang": 1.5, "binding_energy_eV": {"r²SCAN": 289.78, "HSE06": 289.78, "PBEsol": 289.69}, "shifts": [{"from": "free GaEt3's C bonded to 3 H and C", "eV": {"r²SCAN": -0.54, "HSE06": -0.55, "PBEsol": -0.66}, "initial-state_part_in_r²SCAN_eV": 1.14, "final-state_part_in_r²SCAN_eV": -1.68}], "in_r²SCAN": {"bader_charge_without_and_with_the_hole_e": [0.06, -1.12], "species'_gain_of_bader_electrons_with_the_hole": 0.14, "correction_for_the_hole's_images_already_included_eV": 2.76}}, {"line": "C 1s", "atom": "C5", "which_is": "C in C4H10Ga, bonded to 3 H and C", "atoms_like_it_with_itself": 2, "bond_lengths_ang": {"H": [1.09, 1.09, 1.09], "C": [1.53]}, "height_over_the_clean_face's_outermost_heavy_atom_ang": 3.2, "binding_energy_eV": {"r²SCAN": 289.49, "HSE06": 289.48, "PBEsol": 289.47}, "shifts": [{"from": "free GaEt3's C bonded to 3 H and C", "eV": {"r²SCAN": -0.83, "HSE06": -0.86, "PBEsol": -0.87}, "initial-state_part_in_r²SCAN_eV": 0.62, "final-state_part_in_r²SCAN_eV": -1.45}], "in_r²SCAN": {"bader_charge_without_and_with_the_hole_e": [0.03, -1.12], "species'_gain_of_bader_electrons_with_the_hole": 0.25, "range_of_the_like_atoms'_initial-state_shifts_from_this_one_eV": [0.0, 0.15], "correction_for_the_hole's_images_already_included_eV": 3.09}}, {"line": "Si 2p3/2", "atom": "Si6", "which_is": "surface Si bonded to 3 Si, and to C of the species", "atoms_like_it_with_itself": 1, "bond_lengths_ang": {"Si": [2.38, 2.38, 2.42], "species C": [1.89]}, "height_over_the_clean_face's_outermost_heavy_atom_ang": -0.2, "binding_energy_eV": {"r²SCAN": 104.6, "HSE06": 104.67, "PBEsol": 104.65}, "shifts": [{"from": "the substrate's own line", "eV": {"r²SCAN": 0.36, "HSE06": 0.38, "PBEsol": 0.31}, "initial-state_part_in_r²SCAN_eV": 0.18, "final-state_part_in_r²SCAN_eV": 0.18}], "in_r²SCAN": {"bader_charge_without_and_with_the_hole_e": [0.83, -0.63], "correction_for_the_hole's_images_already_included_eV": 2.5}}, {"line": "Si 2p3/2", "atom": "Si7", "which_is": "surface Si bonded to 3 Si, and to Ga of the species", "atoms_like_it_with_itself": 1, "bond_lengths_ang": {"Si": [2.36, 2.37, 2.42], "species Ga": [2.43]}, "height_over_the_clean_face's_outermost_heavy_atom_ang": -0.2, "binding_energy_eV": {"r²SCAN": 103.92, "HSE06": 103.97, "PBEsol": 104.06}, "shifts": [{"from": "the substrate's own line", "eV": {"r²SCAN": -0.33, "HSE06": -0.32, "PBEsol": -0.28}, "initial-state_part_in_r²SCAN_eV": -0.39, "final-state_part_in_r²SCAN_eV": 0.06}], "in_r²SCAN": {"bader_charge_without_and_with_the_hole_e": [-0.1, -1.28], "correction_for_the_hole's_images_already_included_eV": 2.52}}], "agreement_of_the_functionals": {"shifts_whose_sign_they_agree_on": 7, "shifts_whose_sign_they_disagree_on": 0, "their_mean_span": "0.07 eV, or 13% of the shifts' mean size"}, "clean_face's_top_atoms'_binding_energies_in_r²SCAN_eV": ["Si bonded to 3 Si, 0.0 Å deep: 103.74", "Si bonded to 4 Si, 1.5 Å deep: 104.27", "Si bonded to 3 Si, 0.7 Å deep: 104.46"], "structure": {"about": "In Å, with z along the outward normal. The atoms with lines are numbered, and the rest of the species and the slab's nearest atoms follow.", "cell_ang": [[10.872, 0.0, 0.0], [0.0, 10.872, 0.0], [0.0, 0.0, 24.0]], "atoms": ["Ga1 0.00 0.00 0.00", "C2 -3.15 3.30 -0.28", "C3 1.14 1.10 1.17", "C4 -4.23 4.38 -0.33", "C5 0.35 -2.56 1.44", "Si6 -2.57 2.74 -1.99", "Si7 -0.88 1.02 -2.02", "C 0.44 2.38 1.62", "H 1.08 3.00 2.25", "H 0.16 3.00 0.76", "H -0.47 2.18 2.18", "H 1.45 0.50 2.03", "H 2.05 1.35 0.61", "H -4.54 4.68 0.67", "H -3.88 5.27 -0.85", "H -5.13 4.02 -0.86", "H -3.51 2.41 0.26", "H -2.27 3.66 0.27", "C -0.50 -1.87 0.37", "H 1.40 -2.62 1.14", "H 0.31 -2.03 2.39", "H 0.01 -3.58 1.62", "H -1.56 -1.85 0.66", "H -0.48 -2.42 -0.57", "Si -1.92 -0.68 -3.29", "Si 0.85 2.07 -3.26", "Si -4.39 1.93 -3.30", "Si -1.76 4.56 -3.28", "Si -9.03 -7.13 -1.86", "Si -8.16 -2.53 -1.80", "Si -3.58 -1.65 -1.88", "Si -9.81 -3.45 -3.25", "Si -7.38 -6.17 -3.27", "Si -4.53 -3.32 -3.27", "Si -6.59 -4.12 -2.51", "Si -0.43 3.29 -4.80", "Si -3.14 0.60 -4.81"]}, "run_times": ["the ground state of a slab in VASP, in PBEsol and then r²SCAN, with its answer to a field (94 atoms): 521 s on 16 vCPUs (AMD EPYC).", "the ground state of a slab in VASP, in PBEsol and then r²SCAN and then HSE06 (94 atoms): 723 s on 16 vCPUs (AMD EPYC).", "a core hole of a slab in VASP, in PBEsol and then r²SCAN, 7 runs (94 atoms): 199 to 308 s each on 16 vCPUs (AMD EPYC, Intel Xeon).", "a core hole of a slab in VASP, in PBEsol and then r²SCAN and then HSE06, 7 runs (94 atoms): 376 to 519 s each on 16 vCPUs (AMD EPYC)."]}